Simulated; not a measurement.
{"formula": "C16H10N2OS", "space_group": "P-1", "property": "effective masses", "method": {"name": "r²SCAN+rVV10 without spin–orbit coupling or phonons, as the bare bands' conductivity masses, averaged over each edge's carriers at 300 K", "program": "The DFT code and BoltzTraP2 26.3.1"}, "notes": ["A carrier's mass is the harmonic mean over directions.", "The distance to the next band is the least at one k-point, among the states within 0.1 eV of the edge.", "A density-of-states mass gives the effective density of states at 300 K, and can lie under the conductivity mass where a band isn't parabolic.", "Values are capped at 50 mₑ. A heavier mass is only rough, and the interpolation's noise can make it far too light.", "Coordinates of k are in the reciprocal axes of the conventional cell."], "caution": "The crystal's structure or ground state is in some doubt; see the notes after the results.", "structure": {"cell": {"a": 6.679, "b": 8.544, "c": 11.229, "alpha": 99.07, "beta": 92.99, "gamma": 90.78}, "sites": [["C", "2i", 0.0187, 0.2015, 0.4662], ["C", "2i", 0.02, 0.9914, 0.1848], ["C", "2i", 0.0302, 0.7736, 0.6516], ["C", "2i", 0.0758, 0.7121, 0.4382], ["C", "2i", 0.076, 0.1377, 0.2462], ["C", "2i", 0.1356, 0.9031, 0.0893], ["C", "2i", 0.1574, 0.1016, 0.7969], ["C", "2i", 0.1681, 0.2511, 0.8713], ["C", "2i", 0.1717, 0.6617, 0.6732], ["C", "2i", 0.2175, 0.6006, 0.4596], ["C", "2i", 0.244, 0.2244, 0.2185], ["C", "2i", 0.2655, 0.5759, 0.577], ["C", "2i", 0.3125, 0.0615, 0.719], ["C", "2i", 0.3249, 0.3584, 0.8686], ["C", "2i", 0.469, 0.1688, 0.7155], ["C", "2i", 0.4754, 0.316, 0.7895], ["H", "2i", 0.035, 0.7293, 0.3465], ["H", "2i", 0.1309, 0.1157, 0.4828], ["H", "2i", 0.2105, 0.6439, 0.7649], ["H", "2i", 0.2867, 0.53, 0.3846], ["H", "2i", 0.3123, 0.947, 0.6623], ["H", "2i", 0.3313, 0.4724, 0.9269], ["H", "2i", 0.3737, 0.4878, 0.5942], ["H", "2i", 0.4022, 0.6005, 0.2128], ["H", "2i", 0.4119, 0.863, 0.3452], ["H", "2i", 0.4939, 0.8852, 0.9383], ["O", "2i", 0.3677, 0.84, 0.9609], ["N", "2i", 0.2972, 0.9533, 0.0486], ["N", "2i", 0.3732, 0.3111, 0.2049], ["S", "2i", 0.0325, 0.7137, 0.0343]], "relaxed_in": "r²SCAN+rVV10", "starting_structure": "a measured one from the Crystallography Open Database"}, "values": {"electron_mass_mₑ": 23, "electron_masses_by_direction_mₑ": {"at 6° from the normal to the bc plane": 8.9, "at 7° from b": "over 50", "at 4° from the normal to the ab plane": "over 50"}, "electron_density_of_states_mass_mₑ": 12, "effective_density_of_conduction_states_at_300_K_per_cm3": 1.1e+21, "conduction_bottom_at": "zone-boundary point k = (0.5, 0.5, −0.5)", "distance_to_the_next_conduction_band_eV": 0.08, "hole_mass_mₑ": 14, "hole_masses_by_direction_mₑ": {"at 6° from b": 6.9, "at 7° from the normal to the ab plane": 21, "at 5° from the normal to the bc plane": 34}, "hole_density_of_states_mass_mₑ": 8.7, "effective_density_of_valence_states_at_300_K_per_cm3": 6.4e+20, "valence_top_at": "zone-boundary point k = (0.5, −0.5, 0)", "distance_to_the_next_valence_band_eV": 0.07}, "ground_state": {"method": "r²SCAN+rVV10", "program": "dft", "energy_above_hull_meV_per_atom": 316, "magnetic_order": "none"}, "notes_on_the_results": {"notes": ["The conduction band comes within 0.02 eV of its bottom at the zone-boundary point k = (0.5, −0.5, 0) too.", "Electrons, whose edge lies at the zone-boundary point k = (0.5, 0.5, −0.5): 8.95 mₑ at 6° from the normal to the bc plane, 69 at 7° from b and 250 at 4° from the normal to the ab plane, with a harmonic mean of 23.0. Their band comes within 0.02 eV of that edge at the zone-boundary point k = (0.5, −0.5, 0), where the gap counts as direct. Their density-of-states mass, with all bands and valleys, is 12.3 mₑ. At the edge's own wavevector, the next band lies 0.08 eV higher. Among the states within 0.1 eV of the edge, that vertical distance is no smaller.", "The remaining notes are on the crystal's structure and ground state.", "In our tests on crystals of molecules, so narrow a gap in r²SCAN+rVV10 was typically 25 to 40% narrower than HSE06's, which may itself be too narrow."], "on_the_method": {"known_error": "We have no test on crystals of molecules or on bands as narrow as its electrons' and holes', whose masses depend strongly on the functional, and whose real carriers often hop as small polarons."}}, "run_times": {"this_property": ["r²SCAN+rVV10 single point with band energies, 5 runs (60 atoms, 18 k-points): from 9 s (bands at 46 k-points) to 91 s (bands at 320 k-points) on 16 vCPUs, summing to 3.7 min.", "BoltzTraP2, band interpolation and Boltzmann transport (60 atoms, 4 bands, 250 irreducible k-points): 2 s on 4 vCPUs (AMD EPYC).", "Together these used 59 vCPU-minutes."]}}